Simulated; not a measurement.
{"formula": "K3Bi3NpS8", "space_group": "R-3m", "property": "magnetic ground state among collinear orders", "method": {"name": "r²SCAN+rVV10", "program": "dft", "known_error": "On compounds of Ce, Yb and the actinides in our tests, it told rightly whether a magnet has a net moment or is an antiferromagnet in 29 of 41, and gave moments to 30 of 43 that have no magnetic order."}, "notes": ["The moments are spins alone, and a site's is that within a sphere whose radius is about 0.4 of its atom's shortest bond.", "A label such as S2 counts that element's sites, in the structure's order.", "The values with spin–orbit coupling rest on a further run, with no atom moved and the spins started along c. All the others leave it out. A small change in an actinide's spin doesn't show that the coupling matters little.", "A partly filled 5f shell has several states in r²SCAN, and a calculation can end in one that is up to 0.1 eV per atom above the lowest, with another gap and another ranking of the magnetic orders.", "The moments on neptunium are the spins alone, without the orbital moment, which opposes the spin and is usually as large or larger. The real moments on neptunium, and their order, may be quite different, or they may vanish.", "r²SCAN puts the filled 5f levels of neptunium too high and the empty ones too low, so the real gap may be much wider than r²SCAN's.", "With spin–orbit coupling a gap in r²SCAN+rVV10 is usually too narrow, so it needn't be nearer the real one than the gap without."], "caution": "Some of these results are doubtful; see the notes after them.", "structure": {"cell": {"a": 8.14, "c": 22.256}, "sites": [["K", "9d", 0.5, 0, 0.5], ["Bi", "9e", 0.5, 0, 0], ["Np", "3a", 0, 0, 0], ["S", "6c", 0, 0, 0.2622], ["S", "18h", 0.1599, 0.8401, 0.0675]], "relaxed_in": "r²SCAN+rVV10", "starting_structure": "a calculated one from the Alexandria database"}, "values": {"magnetic_order": "antiferromagnetic", "kind_of_order_is_decided_in_this_method": true, "net_moment_μB_per_formula_unit": 0.0, "site_moments_μB": {"Np": [2.95, -2.95], "S2": [0.03, -0.03]}, "with_spin_orbit": {"sizes_of_spin_moments_μB": {"Np": 2.79}}, "without_it_on_the_same_k_points": {"sizes_of_spin_moments_μB": {"Np": 2.95}}, "list_of_orders": [{"order": "the ground state's order (spins opposed in 2/3 of the Np–Np pairs at 8.14 Å and 1/3 at 8.78 Å)", "energy_meV_per_magnetic_atom": -195}, {"order": "spins opposed in none of the Np–Np pairs at 8.14 Å and all at 8.78 Å", "energy_meV_per_magnetic_atom": -194}, {"order": "spins opposed in 2/3 of the Np–Np pairs at 8.14 Å and 2/3 at 8.78 Å", "energy_meV_per_magnetic_atom": -1.1}, {"order": "parallel spins", "energy_meV_per_magnetic_atom": 0}]}, "ground_state": {"method": "r²SCAN+rVV10", "program": "dft", "energy_above_hull_meV_per_atom": 2}, "notes_on_the_results": {"notes": ["By their coarse meshes of k-points, the list's energies can be several meV off.", "Spins are opposed in 2/3 of the Np–Np pairs at 8.14 Å and in 1/3 at 8.78 Å. The spins form alternating (101) layers, 6.7 Å apart. With its spins parallel, the net moment is 3.00 μB per formula unit, which counts the spin outside the spheres too.", "This is the lowest state found from five collinear starts. The list's distances and energies, per Np, are from rougher runs with fewer k-points, on the structure relaxed from parallel spins. With the full k-points, and relaxed only where that promised a gain, this state lies 1.1 meV per Np below parallel spins. Relaxing this order promised next to no gain, so its structure is the one to which the parallel start relaxed. The list leaves out the state without moments, which lies at +2521.", "The list's differences are far larger than the final runs', so its states probably have other fillings of the orbitals, and those differences aren't couplings of the spins.", "The ground state's band edges weren't searched for again with spin–orbit coupling, so its gap with that may be too wide."]}}